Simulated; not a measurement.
{"formula": "Ca3Ni7B2", "space_group": "R-3m", "property": "phonon-limited electrical resistivity", "method": {"name": "Harmonic phonons and their coupling to the electrons by linear response in r²SCAN, without spin–orbit coupling, and then the Boltzmann equation, whose result our own script scales to the converged plasma energy", "program": "dft", "known_error": "In our tests it gave 0.35 to 1.6 times the measured resistivities of 37 compounds, and typically 0.85 times."}, "notes": ["The mesh of phonons stands for a supercell 14 Å wide. The electrons' smearing of 0.4 eV, with which the phonons were calculated, can hide a weak charge-density wave. For the sums over the Fermi surface, the phonons and their coupling were interpolated onto a much denser mesh.", "The resistivity that is given without an axis is the inverse of the conductivity's mean over directions, the mean free path is a mean too, and the plasma energy a root mean square.", "In our tests on 20 superconductors, λ in r²SCAN was typically 1.5 times the value inferred from experiment."], "caution": "Some of these results are doubtful; see the notes after them.", "structure": {"cell": {"a": 5.101, "c": 21.094}, "sites": [["Ca", "3a", 0, 0, 0], ["Ca", "6c", 0, 0, 0.1451], ["Ni", "3b", 0, 0, 0.5], ["Ni", "18h", 0.1624, 0.8376, 0.3979], ["B", "6c", 0, 0, 0.3304]], "relaxed_in": "r²SCAN", "starting_structure": "a measured one from the Crystallography Open Database"}, "values": {"resistivity_300K_microohm_cm": 24, "resistivity_by_axis_300K_microohm_cm": {"a": 36, "c": 14}, "resistivity_rise_300K_percent_per_K": 0.4, "resistivity_77K_microohm_cm": 2.9, "resistivity_of_8nm_wire_along_best_of_three_axes_300K_microohm_cm": 34, "current_weighted_mean_free_path_300K_nm": 16, "drude_lifetime_300K_fs": 42, "electronic_thermal_conductivity_by_wiedemann_franz_300K_W_per_m_K": 31, "plasma_energy_eV": 2.2, "plasma_energy_by_axis_eV": {"a": 1.8, "c": 2.9}, "root_mean_square_fermi_speed_1e6_m_per_s": 0.34, "states_of_both_spins_at_fermi_level_per_eV_per_atom": 0.21, "electron_phonon_coupling_lambda": 0.12, "transport_electron_phonon_coupling": 0.12, "phonon_energy_below_which_half_of_the_transport_coupling_lies_meV": 22, "phonon_energy_below_which_half_of_the_resistivity_at_77K_lies_meV": 18}, "ground_state": {"method": "r²SCAN", "program": "dft", "energy_above_hull_meV_per_atom": 0, "magnetic_order": "none"}, "notes_on_the_results": {"notes": ["The ground state is a semimetal, whose bands overlap by under 0.5 eV, so the values depend strongly on where the functional puts the bands' edges. Two such crystals that we compared with measurements got only about a third of their measured resistivities.", "In μΩ cm, the resistivity is 1207 times the transport coupling, λ_tr, over the square of the plasma energy in eV, times 0.88 for how fully 300 K excites the phonons, and times 0.93 for the rest: the current favours the states that scatter least, and the bands change within kT of the Fermi level. The rise with temperature and the value at 77 K are by Ziman's formula, which at 77 K lay 10 to 80% above the full Boltzmann equation in our tests.", "The wire is a square one along c, the best of three directions at right angles, whose walls scatter every electron diffusely. Wires in other directions may differ: in our two tests on cubic metals, they gave up to 7% more in NiAl, and about twice as much in ReO₃.", "The mean free path isn't scaled to the converged plasma energy, and its convergence with the mesh for the Fermi surface wasn't checked. With an eighth of the points on the mesh for the Fermi surface, the resistivity comes out within 1%, and the wire's differs by under 1%. The full mesh's density of states is within 3% of the converged one. The phonons' own mesh wasn't refined. At q = (0, 0, 1.5) and q = (0.5, 0, 0.5) in the reciprocal axes of the cell that is given, where a distortion would double the primitive cell, the phonons are merely interpolated, so an instability there could be missed."]}, "run_times": {"this_property": ["r²SCAN single point, 2 runs (12 atoms): 8 s (108 k-points) and 18 s (675 k-points) on 4 vCPUs (AMD EPYC).", "r²SCAN relaxation (12 atoms, 256 k-points, 3 steps): 8 s on 16 vCPUs (AMD EPYC).", "r²SCAN DFPT electron–phonon coupling with its ground state, Boltzmann resistivity and Eliashberg equations (12 atoms, 128 k-points, 16-point q-mesh, 3,456-point fine k- and q-mesh): 16 min on 60 vCPUs (Intel Xeon).", "Together these used 16 vCPU-hours."]}}